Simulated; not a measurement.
{"series": "A vacancy on O's site in rutile GeO2, at each charge, as a scatterer of heat", "what_changes": "the charge", "about": "These values are gathered from the members' own records, and the series may have further members that aren't given here. A pair of members is compared in the methods that have both. The methods disagree on it if two put it in opposite orders, each by more than any stated margin, and it's otherwise too close to tell if one is within that margin. Signs are counted likewise. A percentage is null where the mean size is within the margin. Agreement between methods doesn't show that they're right.", "quantities": [{"quantity": "the thermal resistivity that 1e20 defects per cm³ add at 300 K, in m K/kW", "methods_and_checks": ["Each value is from VASP's force constants in that method, our T-matrix for one defect, and phono3py's Boltzmann equation, with our own sum over the three lowest branches. HSE06 and PBEsol take part of their force constants from r²SCAN, so the three aren't independent. Scattering by free carriers is left out, and for dopants that give them the measured added resistivity is typically four times r²SCAN's. For other impurities r²SCAN's is typically off by a factor of 1.6, either way. Both missed our pass mark of 1.5. Defects nearly always lower the conductivity, so the tally of signs says little here."], "members": [{"member": "a charge of +2", "r²SCAN": 5.13, "HSE06": 5.27}, {"member": "a charge of 0", "r²SCAN": 8.4, "HSE06": 8.14, "PBEsol": 10.3}], "agreement": {"all methods": {"on_each_member's_sign": {"agree": 2, "disagree": 0}, "on_each_pair's_order": {"agree": 1, "disagree": 0}}, "HSE06 against r²SCAN": {"on_each_member's_sign": {"agree": 2, "disagree": 0}, "on_each_pair's_order": {"agree": 1, "disagree": 0}, "mean_difference": -0.06, "mean_absolute_difference_as_percent_of_the_mean_size": 3.0, "mean_absolute_difference_in_changes_between_members_as_percent_of_their_mean_size": 12.2}}}, {"quantity": "the fall in the conductivity, as a mean over directions, at 300 K with 1e20 defects per cm³, in per cent", "methods_and_checks": ["Each value is from VASP's force constants in that method, our T-matrix for one defect, and phono3py's Boltzmann equation, with our own sum over the three lowest branches. HSE06 and PBEsol take part of their force constants from r²SCAN, so the three aren't independent. Scattering by free carriers is left out, and for dopants that give them the measured added resistivity is typically four times r²SCAN's. For other impurities r²SCAN's is typically off by a factor of 1.6, either way. Both missed our pass mark of 1.5. Defects nearly always lower the conductivity, so the tally of signs says little here."], "members": [{"member": "a charge of +2", "r²SCAN": 21.4, "HSE06": 21.4}, {"member": "a charge of 0", "r²SCAN": 30.9, "HSE06": 29.6, "PBEsol": 31.6}], "agreement": {"margin": 1.0, "all methods": {"on_each_member's_sign": {"agree": 2, "disagree": 0}, "on_each_pair's_order": {"agree": 1, "disagree": 0}}, "HSE06 against r²SCAN": {"on_each_member's_sign": {"agree": 2, "disagree": 0}, "on_each_pair's_order": {"agree": 1, "disagree": 0}, "mean_difference": -0.65, "mean_absolute_difference_as_percent_of_the_mean_size": 2.5, "mean_absolute_difference_in_changes_between_members_as_percent_of_their_mean_size": 13.7}}}]}